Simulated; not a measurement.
{"formula": "C15H17F2NO2", "space_group": "P2_1", "property": "refractive index and optical absorption", "method": {"name": "r²SCAN+rVV10 by independent particles, moved to HSE06's gap, without excitons, local fields, phonons or spin–orbit coupling", "program": "dft", "known_error": "In our tests on three crystals of molecules or rare-gas atoms the refractive index was 6 to 9% too high, partly because their relaxed cells are denser than the measured ones."}, "notes": ["Local fields, which are strong in a molecule or a molecular ion, would lower the index most along its bonds, and can halve the birefringence, though they hardly changed a carbonate's.", "The onsets rest on HSE06's gap, which is too narrow in such crystals, and leave out excitons, which lower a real edge and so take back much of that error, or reverse it. In our two tests, that gap lay 0.3 and 0.4 eV above the measured edge of absorption.", "Coordinates of k are in the reciprocal axes of the conventional cell.", "The remaining notes are on the crystal's structure and ground state.", "In a crystal of molecules, the gap in r²SCAN+rVV10 was typically 35 to 45% narrower than by G₀W₀ in our tests."], "structure": {"cell": {"a": 7.509, "b": 7.497, "c": 11.363, "beta": 93.56}, "sites": [["C", "2a", 0.0175, -0.0132, 0.1323], ["C", "2a", 0.0372, 0.2973, 0.2063], ["C", "2a", 0.0953, 0.4406, 0.7863], ["C", "2a", 0.0997, 0.1627, 0.133], ["C", "2a", 0.1144, 0.4658, 0.2068], ["C", "2a", 0.1286, 0.7639, 0.7271], ["C", "2a", 0.1365, 0.5661, 0.6886], ["C", "2a", 0.239, 0.2001, 0.0606], ["C", "2a", 0.2524, 0.5, 0.1348], ["C", "2a", 0.2761, 0.4403, 0.5182], ["C", "2a", 0.2895, 0.8168, 0.8088], ["C", "2a", 0.3126, 0.3686, 0.0614], ["C", "2a", 0.3834, 0.9568, 0.364], ["C", "2a", 0.4465, 0.4448, 0.701], ["C", "2a", 0.4465, 0.4485, 0.4541], ["H", "2a", 0.0278, 0.5527, 0.6194], ["H", "2a", 0.0538, 0.8929, 0.0651], ["H", "2a", 0.0671, 0.5707, 0.2626], ["H", "2a", 0.1522, 0.3075, 0.7865], ["H", "2a", 0.1692, 0.505, 0.4647], ["H", "2a", 0.2241, 0.8506, 0.5806], ["H", "2a", 0.2358, 0.2996, 0.5299], ["H", "2a", 0.2801, 0.9589, 0.8284], ["H", "2a", 0.2953, 0.7418, 0.8914], ["H", "2a", 0.2901, 0.0988, 0.0037], ["H", "2a", 0.2751, 0.8856, 0.3158], ["H", "2a", 0.3445, 0.097, 0.374], ["H", "2a", 0.4125, 0.794, 0.7649], ["H", "2a", 0.418, 0.3024, 0.7162], ["H", "2a", 0.4336, 0.3698, 0.3733], ["H", "2a", 0.4671, 0.5082, 0.7871], ["H", "2a", 0.4756, 0.5874, 0.4328], ["O", "2a", 0.1199, 0.8744, 0.6257], ["O", "2a", 0.4057, 0.8743, 0.477], ["N", "2a", 0.3024, 0.5321, 0.6309], ["F", "2a", 0.3298, 0.6616, 0.1341], ["F", "2a", 0.4429, 0.4087, 0.9901]], "relaxed_in": "r²SCAN+rVV10", "starting_structure": "a measured one from the Crystallography Open Database"}, "values": {"refractive_index_at_long_wavelengths": 1.7, "electronic_permittivity": 2.88, "refractive_index_at_589_nm": 1.74, "refractive_index_at_589_nm_by_polarisation": {"at 42° from c": 1.58, "along b": 1.79, "at 39° from a": 1.83}, "birefringence_at_long_wavelengths": 0.22, "birefringence_at_589_nm": 0.254, "abbe_number": 24, "onset_of_direct_absorption_at_1_per_μm_eV": 3.77, "onset_above_band_gap_eV": 0.01, "onset_of_direct_absorption_at_10_per_μm_eV": 4.02, "direct_absorption_at_589_nm_per_μm": 0, "efficiency_of_an_ideal_solar_cell_0.5_μm_thick_by_direct_absorption_percent": 0.3}, "ground_state": {"method": "r²SCAN+rVV10", "program": "dft", "energy_above_hull_meV_per_atom": 253, "magnetic_order": "none"}, "notes_on_the_results": {"notes": ["Every transition is moved up by 0.97 eV, which makes the least direct gap 3.76 eV, as in HSE06. That is also its band gap.", "The transition across r²SCAN+rVV10's least direct gap, at the zone-boundary point k = (0.5, 0, −0.5), is weak: its Kane energy 2|p|²/m is 0.08 eV, as a mean over polarisations. The first transition at that point whose mean Kane energy is 1 eV or more lies 0.91 eV higher.", "Some polarisation reaches 1 per μm at 3.76 eV, and at 4.48 eV all of them do, a spread of 0.72 eV. The first polarisation lies at 32° from a and the last at 33° from c, 87° apart. In between, the strongest absorption falls back to 0.09 per μm, at 4.29 eV.", "Up to 11 eV, the mean ε₂, smoothed by 0.1 eV, has 5 peaks, of which the lowest in energy and the most prominent are 0.60 at 4.0 eV, 3.0 at 4.7 eV, 2.3 at 5.6 eV and 1.6 at 6.2 eV.", "The remaining notes are on the crystal's structure and ground state.", "Its volume ends 7% smaller than in the measured structure from which it began. The calculation leaves out thermal and zero-point expansion."]}, "run_times": {"this_property": ["HSE06 single point with band energies (74 atoms, 18 k-points, bands at 6 k-points): 45 s on 32 vCPUs (Intel Xeon).", "r²SCAN+rVV10 single point with independent-particle optics (74 atoms, 24 k-points, 273 bands, k·p interpolation between the k-points): 1.9 min on 16 vCPUs (Intel Xeon).", "r²SCAN+rVV10 single point with independent-particle optics (74 atoms, 24 k-points, 1 k-point for the optics, 100 empty bands): 29 s on 16 vCPUs (AMD EPYC).", "Together these used 62 vCPU-minutes."]}}